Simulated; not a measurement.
{"formula": "SrCaCo(PO4)2", "space_group": "P-1", "property": "infrared spectrum", "method": {"name": "PBEsol+U (U = 3.32 eV on Co), from the harmonic vibrations at Γ and the Born charges", "program": "dft", "known_error": "In our tests of r²SCAN on 200 measured infrared and Raman lines of 41 crystals, half of the frequencies were within 1.6% and nine in ten within 7%, soft ones worst, but no intensity was compared with a measurement; none of those tests was in PBEsol+U."}, "notes": ["By symmetry, the optical modes are 39Ag, seen in Raman spectra alone; and 36Au, seen in infrared spectra alone.", "The lines are at their harmonic, transverse frequencies. Stability away from Γ wasn't calculated. Only some are described one by one, mostly the strongest. Intensities are areas, averaged over directions and for a mole of the formula as it's written. A relative one has the largest as 100, and is null where symmetry forbids the line. Only the main shares of the kinetic energy are given. A line with no motion named may still stretch bonds.", "The remaining notes are on the crystal's structure and ground state.", "In our tests on oxides, the gap in r²SCAN with a U missed measured ones by 0.5 eV on average, and was about as often too wide as too narrow.", "r²SCAN+U can choose the wrong magnetic order, or give one to a crystal that really has none."], "caution": "Some of these results are doubtful; see the notes after them.", "values": {"infrared_active_lines": 36, "strongest_line_cm-1": 918, "its_intensity_km_per_mol": 951, "total_intensity_km_per_mol": 8375, "highest_polar_longitudinal_frequency_cm-1": 1126, "lines": [{"frequency_cm-1": 64, "symmetry": "Ag", "relative_intensity": null, "raman_active": true, "kinetic_energy": "Sr 50%, O 28%"}, {"frequency_cm-1": 265, "symmetry": "Au", "relative_intensity": 25, "raman_active": false, "kinetic_energy": "O 48%, Ca 38%"}, {"frequency_cm-1": 533, "symmetry": "Au", "relative_intensity": 28, "raman_active": false, "kinetic_energy": "O 74%, P 25%", "motion": "bends PO₄ groups"}, {"frequency_cm-1": 918, "symmetry": "Au", "relative_intensity": 100, "raman_active": false, "kinetic_energy": "O 58%, P 41%", "motion": "stretches P–O antisymmetrically"}, {"frequency_cm-1": 950, "symmetry": "Au", "relative_intensity": 92, "raman_active": false, "kinetic_energy": "O 63%, P 37%", "motion": "stretches P–O antisymmetrically"}, {"frequency_cm-1": 970, "symmetry": "Au", "relative_intensity": 88, "raman_active": false, "kinetic_energy": "O 66%, P 34%", "motion": "stretches P–O antisymmetrically"}, {"frequency_cm-1": 1021, "symmetry": "Au", "relative_intensity": 95, "raman_active": false, "kinetic_energy": "O 59%, P 41%", "motion": "stretches P–O antisymmetrically"}, {"frequency_cm-1": 1049, "symmetry": "Au", "relative_intensity": 81, "raman_active": false, "kinetic_energy": "O 56%, P 43%", "motion": "stretches P–O antisymmetrically"}, {"frequency_cm-1": 1066, "symmetry": "Au", "relative_intensity": 89, "raman_active": false, "kinetic_energy": "O 58%, P 42%", "motion": "stretches P–O antisymmetrically"}, {"frequency_cm-1": 1113, "symmetry": "Ag", "relative_intensity": null, "raman_active": true, "kinetic_energy": "O 56%, P 43%", "motion": "stretches P–O antisymmetrically"}], "all_absorbing_lines_cm-1": [92, 99, 111, 126, 132, 150, 174, 177, 187, 212, 222, 224, 233, 265, 279, 293, 296, 331, 407, 414, 431, 464, 519, 533, 538, 544, 578, 592, 887, 918, 933, 950, 970, 1021, 1049, 1066], "their_relative_intensities": [0, 6, 12, 1, 12, 5, 15, 4, 13, 10, 9, 15, 8, 25, 19, 11, 19, 16, 2, 1, 5, 0, 15, 28, 15, 13, 13, 16, 24, 100, 5, 92, 88, 95, 81, 89]}, "structure": {"cell": {"a": 5.608, "b": 6.9, "c": 9.411, "alpha": 109.17, "beta": 101.06, "gamma": 99.06}, "sites": [["Sr", "2i", 0.2396, 0.1915, 0.4391], ["Ca", "2i", 0.5069, 0.416, 0.1604], ["Co", "2i", 0.1357, 0.8478, 0.063], ["P", "2i", 0.109, 0.5814, 0.2785], ["P", "2i", 0.3355, 0.0374, 0.7993], ["O", "2i", 0.0686, 0.4124, 0.1134], ["O", "2i", 0.118, 0.4545, 0.6579], ["O", "2i", 0.1222, 0.968, 0.8699], ["O", "2i", 0.1563, 0.8, 0.2661], ["O", "2i", 0.2343, 0.9961, 0.6279], ["O", "2i", 0.3463, 0.5541, 0.3778], ["O", "2i", 0.459, 0.0882, 0.1807], ["O", "2i", 0.4685, 0.272, 0.8986]], "relaxed_in": "r²SCAN+U (U = 2.3 eV on Co)", "starting_structure": "a calculated one from the Materials Project"}, "ground_state": {"method": "r²SCAN+U", "program": "dft", "energy_above_hull_meV_per_atom": 18, "magnetic_order": "antiferromagnetic"}, "notes_on_the_results": {"notes": ["Perturbation theory here doesn't take r²SCAN+U with spin, so the crystal was relaxed again in PBEsol+U, with a U of 3.32 eV on Co. These results are for that crystal, and the structure that is given is the one from which it began. The new cell is 0.9% smaller, and its gap on the k-mesh is 2.95 eV.", "The second strongest line, at 1021 cm⁻¹, is 95% as strong as the strongest, so a small error could make them change places.", "The Born charges, as means over directions and each element's atoms, are 2.67 for Sr, 2.41 for Ca, 2.23 for Co, 3.46 for P and −1.78 for O."]}, "run_times": {"this_property": ["PBEsol+U single point, 3 runs (52 atoms, spin-polarised): from 39 s (18 k-points) to 3.5 min (64 k-points) on 16 vCPUs, summing to 5.6 min.", "PBEsol+U search for the lowest filling of the orbitals (52 atoms, 8 k-points, spin-polarised, light settings): 2.8 min on 16 vCPUs (Intel Xeon).", "PBEsol+U relaxation (52 atoms, 18 k-points, spin-polarised, 8 steps): 4.9 min on 16 vCPUs (AMD EPYC).", "PBEsol+U single point with band energies, 2 runs (52 atoms, 64 k-points, spin-polarised): 2.2 min (bands at 76 k-points) and 3.4 min (bands at 29 k-points) on 16 vCPUs.", "PBEsol+U DFPT Γ-point phonons, permittivity and Born charges with their ground state (52 atoms, 36 k-points, spin-polarised): 14 h on 16 vCPUs (AMD EPYC).", "Together these used 222 vCPU-hours."]}}